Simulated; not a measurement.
{"formula": "Sr2CaWO6", "space_group": "P2_1/c", "property": "doping limits", "method": {"name": "r²SCAN supercells of the charged native defects, at one k-point, corrected for their size, and set against HSE06's band edges", "program": "VASP 6.6.1, with our DFT code for the band edges and the permittivity, and pydefect 0.10.1 for the correction", "known_error": "Where two crystals' limits differed by 0.75 eV or more, the one with the lower value had reached the higher measured carrier density in 26 of 26 p-type pairs, mostly against three oxides, and 36 of 47 n-type ones, and in wide gaps the limits can be too hopeful by 0.7 eV or more."}, "notes": ["The limits are from vacancies of Sr, Ca, W and O; the vacancy of a whole WO₆ ion; interstitial Sr, Ca, W and O; the antisites O on Sr, O on Ca, O on W, Sr on O, Ca on O, W on O, W on Sr, W on Ca, Sr on W and Ca on W. Net charges are in brackets, with any spin. With its electrons paired, each is taken at its usual charges, or, if it has none, at growing charges of both signs, up to one that is too great for it, and beyond 4 only as far as its ions' full charges lead. Unpaired electrons are tried where one of those states has a level for them. A listed state needn't be the defect's stable one anywhere in the gap, and at a high charge may include carriers that the host traps beside it. No molecular ion was calculated as an interstitial. The supercell has 80 atoms, and its images lie 11.5 Å apart. There, at one mean-value k-point, away from Γ, VASP relaxed 119 defect structures with PBEsol, and then, with r²SCAN, each defect's best at each charge that it held. A relaxation stops, often at its first step in the second functional, once it is predicted to gain under 4 meV more in the first or 8 meV in the second, and that gain is counted. One that runs out of steps may have up to 50 meV left. The size correction (after Kumagai and Oba) uses a static permittivity of 19 to 21 by axis.", "A limit is the Fermi level at which the first of these native defects costs nothing, and says nothing of whether a dopant dissolves or is shallow.", "The remaining notes are on the crystal's structure and ground state.", "In a wide-gap oxide of Ti, V, Nb, Ta, Mo or W, the gap in r²SCAN is typically 0 to 15% below the measured edge of absorption, by our tests."], "caution": "Some of these results are doubtful; see the notes after them.", "structure": {"cell": {"a": 5.759, "b": 5.876, "c": 10.026, "beta": 125.22}, "sites": [["Sr", "4e", 0.2391, 0.0426, 0.7485], ["Ca", "2a", 0, 0, 0], ["W", "2d", 0.5, 0, 0.5], ["O", "4e", 0.1918, 0.1874, 0.4602], ["O", "4e", 0.2691, 0.7325, 0.4524], ["O", "4e", 0.3557, 0.0271, 0.2733]], "relaxed_in": "r²SCAN", "starting_structure": "a measured one from the Crystallography Open Database"}, "values": {"host_band_gap_eV": 4.63, "p_type_limit_above_valence_band_eV": 1.59, "n_type_limit_below_conduction_band_eV": -0.04, "growth_for_these_limits": "the best for each doping", "are_only_lower_bounds": true}, "ground_state": {"method": "r²SCAN", "program": "our DFT code", "energy_above_hull_meV_per_atom": 0, "magnetic_order": "none"}, "notes_on_the_results": {"notes": ["Aligned by the mean electrostatic potential, HSE06's valence-band top lies 0.75 eV below r²SCAN's, and its conduction-band bottom 0.39 eV above r²SCAN's, whose gap is 3.49 eV with the supercell's settings. These values leave out spin–orbit coupling, which narrows the ground state's gap by 0.04 eV. HSE06 can make a gap this wide too narrow, and both limits too hopeful. In our tests the limits were up to 0.7 eV too hopeful in main-group oxides and nitrides, and the gaps fell shortest in salts, while those of titanates and a tantalate were about right. The chemical potentials are bounded by the crystal's competing phases, calculated in our DFT code with r²SCAN at 0 K, and by O₂ at 1000 K and 1 bar, with free energies from CODATA and the NIST-JANAF tables. Any lower form of its own formula is ignored.", "p-type limit: 1.59 eV, counted from the valence-band top into the gap. With the Fermi level there, W on Ca (4+) costs nothing. This is in the growth that favours p-type doping most, with chemical potentials, counted from the elements at 0 K, of −4.85 eV for Sr, −5.34 eV for Ca, −8.94 eV for W and −1.10 eV for O, in equilibrium with O₂ gas at 1000 K and 1 bar, solid CaO from the Materials Project and solid SrO from the Materials Project.", "In that growth, with the Fermi level at the valence-band top, the formation energies, in the order in which the donors would pin it, are −6.38 eV for W on Ca (4+), −2.39 eV for the O vacancy (2+), −4.49 eV for the WO₆ vacancy (6+), −2.57 eV for Ca on O (4+), −2.17 eV for W on Sr (4+), −2.59 eV for the WO₆ vacancy (5+, spin 1/2), −2.25 eV for interstitial W (6+), −1.33 eV for Sr on O (4+), −0.36 eV for interstitial W (5+, spin 1/2), −0.06 eV for interstitial Ca (2+), 0.39 eV for W on O (7+, spin 1/2), 0.72 eV for W on O (6+), 0.78 eV for interstitial Sr (3+, spin 1/2), 0.84 eV for W on Sr (3+, spin 1/2), 0.59 eV for interstitial Sr (2+), 2.28 eV for W on O (5+, spin 1/2), 1.49 eV for Ca on O (3+, spin 1/2), 1.92 eV for Sr on O (3+, spin 1/2), 4.58 eV for W on O (4+), 3.49 eV for O on W (3+, spin 1/2), 1.17 eV for the O vacancy (+, spin 1/2), 2.88 eV for O on Ca (2+), 4.46 eV for O on W (2+), 4.93 eV for Ca on O (2+), 7.91 eV for W on O (3+, spin 1/2), 5.49 eV for Sr on O (2+), 5.50 eV for O on Sr (2+), 3.44 eV for O on Ca (+, spin 1/2), 4.41 eV for O on Sr (+, spin 1/2), 11.60 eV for W on O (2+) and 5.97 eV for O on W (+, spin 1/2). Where a defect costs more at a greater charge, by these energies it never takes that charge with the Fermi level in the gap. For a lower form of Sr on O (4+) and W on O (8+) there is only a rough estimate from PBEsol, by which each would pin the Fermi level later. W on Ca (4+) has 6 O at 1.92 to 1.99 Å, where Ca had 6 O at 2.30 Å.", "n-type limit: −0.04 eV, counted from the conduction-band bottom into the gap, and so inside the band. Only with the Fermi level there would the Ca vacancy (2−) cost nothing. In a gap this wide, the error in that edge leaves it open whether n-type doping is hindered. This is in the growth that favours n-type doping most, with chemical potentials, counted from the elements at 0 K, of −1.87 eV for Sr, −2.36 eV for Ca, 0.00 eV for W and −4.08 eV for O, in equilibrium with elemental W, solid CaO from the Materials Project and solid SrO from the Materials Project.", "In that growth, with the Fermi level at the conduction-band bottom, the formation energies, in the order in which the acceptors would pin it, are 0.08 eV for the Ca vacancy (2−), 0.67 eV for the Sr vacancy (2−), 2.22 eV for Ca on W (4−), 3.14 eV for O on Sr (4−), 3.58 eV for Sr on W (4−), 5.47 eV for the W vacancy (6−), 1.92 eV for interstitial O (2−), 6.87 eV for the W vacancy (5−, spin 1/2), 4.23 eV for Ca on W (3−, spin 1/2), 4.25 eV for O on Sr (3−, spin 1/2), 10.59 eV for O on W (6−), 11.61 eV for O on W (5−, spin 1/2), 5.53 eV for O on Ca (2−), 5.61 eV for O on Sr (2−), 12.57 eV for O on W (4−), 3.40 eV for interstitial O (−, spin 1/2), 13.82 eV for O on W (3−, spin 1/2), 7.80 eV for O on Ca (−, spin 1/2), 16.61 eV for O on W (2−), 8.68 eV for O on Sr (−, spin 1/2) and 18.19 eV for O on W (−, spin 3/2). For O on Ca (4−) and Sr on W (3−) there is only a rough estimate from PBEsol, by which each would pin the Fermi level later. Around the Ca vacancy (2−), its 6 nearest O (at first 2.30 Å away) move about 0.1 Å outwards.", "The WO₆ vacancy (7+), O on Sr (4+), O on Sr (3+), O on Ca (4+), O on Ca (3+) and O on W (4+) are left out, since each doesn't hold that charge here, and takes electrons from the valence band or from distant atoms. O on W (8−), O on W (7−), Sr on O (2−), Sr on O (−), Ca on O (2−), Ca on O (−), W on O (2−) and W on O (−) are left out, since each doesn't hold that charge here, and gives electrons to the conduction band or to distant atoms. Whether a defect holds a charge was tested only in PBEsol or r²SCAN, so a state that is left out might be held with the Fermi level between r²SCAN's band edge and HSE06's. The n-type limit lies beyond r²SCAN's own band edge, so such a state could pin the Fermi level sooner. One of the runs for each of O on Sr (4−), O on W (2−), O on W (6−) and O on W (8−) gave no usable energy, so a cheaper form may have been missed. A hole or an electron in a wide orbital that is made of a band's own states is taken to move with that band's edge from r²SCAN to HSE06. The formation energies above include that change, which is 0.75 eV for interstitial Sr (3+, spin 1/2) and 1.49 eV for O on Sr (2+).", "A self-trapped electron in the perfect crystal, which isn't counted here, costs nothing with the Fermi level 0.39 eV below the conduction-band bottom, so by this method it pins the Fermi level there first."]}, "run_times": {"this_property": ["Our DFT code, r²SCAN single point (20 atoms, 36 k-points): 10 s on 4 vCPUs (Intel Xeon).", "Our DFT code, HSE06 single point with band energies (20 atoms, 24 k-points, bands at 5 k-points): 2.0 min on 16 vCPUs (AMD EPYC).", "Our DFT code, r²SCAN single point with band energies (20 atoms, 64 k-points, bands at 4 k-points): 17 s on 4 vCPUs (AMD EPYC).", "Our DFT code, r²SCAN DFPT Γ-point phonons, permittivity and Born charges with their ground state (20 atoms, 36 k-points, further k-points of its own for the field's response): 57 s on 16 vCPUs (AMD EPYC).", "pydefect, finite-size charge corrections, 168 runs: 2 to 4 s each on 4 vCPUs, summing to 6.9 min.", "Its runs, timed or not, include those on the perfect crystal, and any on an element, but not those behind its hull of competing phases."]}}